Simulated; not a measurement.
{"formula": "NbCr2P", "space_group": "Cmcm", "property": "magnetic ordering temperature, exchange couplings and magnons", "method": {"name": "r²SCAN linear response, with a classical Monte Carlo", "program": "The DFT code and UppASD 6.0.2"}, "notes": ["The spins are turned slightly, with all the electrons free to relax, and the energy is mapped on E = −Σ J e·e over pairs of unit vectors, so a positive J favours parallel spins.", "The Curie–Weiss temperature is much rougher than an ordering temperature, and can have the wrong sign where couplings compete.", "A coupling's neighbours are the number of such pairs that an atom of its first site has, on average.", "The remaining notes are on the crystal's structure and ground state.", "r²SCAN puts the magnetic metals Cr, Fe and Co too low in energy beside many of their compounds, so one that has been made can seem unstable, most of all where that element is among its competing phases.", "r²SCAN can give a metal moments that are too large, or that the real one lacks, and can choose the wrong order."], "caution": "Some of these results are doubtful; see the notes after them.", "values": {"neel_temperature_K": 577, "mean_field_temperature_K": 980, "curie_weiss_temperature_K": -952, "model_keeps_the_order": true, "magnon_bandwidth_meV": 324, "fastest_magnon_speed_km_per_s": 85, "mean_spins_with_what_they_induce_μB": {"Cr": 2.18}, "chief_couplings": [{"pair": "Cr–Cr", "distance_Å": 2.66, "neighbours": 1, "spins": "opposed", "J_meV": -91.5}, {"pair": "Cr–Cr", "distance_Å": 2.72, "neighbours": 1, "spins": "opposed", "J_meV": 1.4}, {"pair": "Cr–Cr", "distance_Å": 2.74, "neighbours": 2, "spins": "opposed", "J_meV": -53.0}, {"pair": "Cr–Cr", "distance_Å": 3.53, "neighbours": 2, "spins": "parallel", "J_meV": 36.2}, {"pair": "Cr–Cr", "distance_Å": 4.37, "neighbours": 4, "spins": "parallel", "J_meV": -9.4}, {"pair": "Cr–Cr", "distance_Å": 4.42, "neighbours": 2, "spins": "opposed", "J_meV": 12.5}, {"pair": "Cr–Cr", "distance_Å": 4.45, "neighbours": 2, "spins": "opposed", "J_meV": -28.3}, {"pair": "Cr–Cr", "distance_Å": 4.83, "neighbours": 4, "spins": "parallel", "J_meV": -11.2}]}, "structure": {"cell": {"a": 3.525, "b": 9.002, "c": 6.99}, "sites": [["Nb", "4c", 0, 0.0539, 0.25], ["Cr", "8f", 0, 0.3585, 0.0557], ["P", "4c", 0, 0.7643, 0.25]], "relaxed_in": "r²SCAN", "starting_structure": "a calculated one from the Alexandria database"}, "ground_state": {"method": "r²SCAN", "program": "dft", "energy_above_hull_meV_per_atom": 162, "magnetic_order": "antiferromagnetic"}, "notes_on_the_results": {"notes": ["With all its spins parallel, the crystal lies 92 meV per spin above this order in r²SCAN, which is far less than in the model. So its spins don't follow the model, and none of these values can be relied on.", "In this calculation it is a metal.", "All of one atom's couplings add up to: Cr +253 meV. In such a sum each counts as positive where it favours this order. The model fades them out between 12 and 24 Å, and each sum is of the faded ones, though the chief couplings are given whole. In the model, parallel spins lie 250 meV per spin above this order, with the structure held.", "In the model this order is stable against every small turn, so no spiral, canting or other order lies lower.", "Couplings that oppose this order cancel 48% of those that favour it. The Monte Carlo's figure is sensitive to errors in that share.", "The magnons are from linear spin-wave theory without anisotropy. The long waves' speed in the slowest direction couldn't be settled. The higher magnons would be broadened by the electrons' spin flips.", "The response is on a k-mesh of 945 points, with a smearing of 0.1 eV.", "A metal's distant couplings converge slowly. In our test on 142 metals of up to 16 atoms, by the force theorem, a k-mesh 1.5 times as fine, with the couplings faded out by 36 Å, changed the mean-field temperature by a median 1%. It changed those stiffnesses and magnon speeds that we would give as values by a median 3%, and one in ten by over 14%, and it reversed the order's stability against small turns in 9 of the metals."]}, "run_times": {"this_property": ["r²SCAN single point (8 atoms, 144 k-points, spin-polarised, light settings): 16 s on 4 vCPUs (Intel Xeon).", "r²SCAN single point with exchange couplings (8 atoms, 945 k-points, spin-polarised): 13 min on 16 vCPUs (Intel Xeon).", "UppASD, classical Heisenberg Monte Carlo temperature scan with the model's ground state and spin waves (4 spins and 4,190 couplings per cell, supercells of some thousands of spins): 9.7 min on 4 vCPUs (AMD EPYC).", "Together these used 4.2 vCPU-hours."]}}